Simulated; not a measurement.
{"formula": "Ba3LaRh2O9", "space_group": "P-3m1", "property": "magnetic ground state among collinear orders", "method": {"name": "r²SCAN", "program": "dft", "known_error": "On oxides and halides that come out as metals without a U in our tests, it told rightly whether a magnet has a net moment or is an antiferromagnet in 25 of 44, and gave moments to 32 of 38 that have no magnetic order. Its competing phases and elements may have used any of our builds. Put on one zero, their energies agreed within 0.13 meV per atom in nine of ten, but about one magnetic run in fifty ended in another state."}, "notes": ["The moments are spins alone, and a site's is that within a sphere whose radius is about 0.4 of its atom's shortest bond. That holds only a third to three quarters of a 4d or 5d ion's spin.", "A label such as O1 counts that element's sites, in the structure's order.", "Without a U, r²SCAN can turn an insulating oxide or halide with moments into a metal.", "r²SCAN can give a metal moments that are too large, or that the real one lacks, and can choose the wrong order."], "caution": "Some of these results are doubtful; see the notes after them.", "structure": {"cell": {"a": 5.872, "c": 7.363}, "sites": [["Ba", "1a", 0, 0, 0], ["Ba", "2d", "1/3", "2/3", 0.31], ["La", "1b", 0, 0, 0.5], ["Rh", "2d", "1/3", "2/3", 0.8473], ["O", "3e", 0.5, 0, 0], ["O", "6i", 0.1801, 0.8199, 0.6921]], "relaxed_in": "r²SCAN", "starting_structure": "a calculated one from the Alexandria database"}, "values": {"magnetic_order": "ferromagnetic", "kind_of_order_is_decided_in_this_method": true, "net_moment_μB_per_formula_unit": 3.0, "magnetisation_T": 0.16, "site_moments_μB": {"Rh": 0.73, "O1": 0.22, "O2": 0.07}, "spin_polarisation_at_fermi_level_percent": -100, "whole_band_gap_of_the_insulating_spin_eV": 1.67, "list_of_orders": [{"order": "parallel spins", "energy_meV_per_magnetic_atom": 0}, {"order": "spins opposed in none of the Rh–Rh pairs at 4.07 Å and all at 6.14 Å", "energy_meV_per_magnetic_atom": 11.5}, {"order": "spins opposed in 1/6 of the Rh–Rh pairs at 4.07 Å and 1/3 at 6.14 Å", "energy_meV_per_magnetic_atom": 27}, {"order": "spins opposed in 1/3 of the Rh–Rh pairs at 4.07 Å and 1/3 at 6.14 Å", "energy_meV_per_magnetic_atom": 47}, {"order": "spins opposed in all of the Rh–Rh pairs at 4.07 Å and none at 6.14 Å (0.5 μB on Rh)", "energy_meV_per_magnetic_atom": 186}]}, "ground_state": {"method": "r²SCAN", "program": "dft", "energy_above_hull_meV_per_atom": 8}, "notes_on_the_results": {"notes": ["By their coarse meshes of k-points, the list's energies can be several meV off.", "The polarisation is averaged over about 0.1 eV, and is negative since it favours the minority spin.", "The pairs that O bridges at over 140° are Rh–O–Rh at 4.07 Å (180°).", "This is the lowest state found from 14 collinear starts. The list's distances and energies, per Rh, are from rougher runs with fewer k-points, on the structure relaxed from parallel spins. With the two compared states relaxed and with the full k-points, the best other state lies 7.2 meV per Rh higher. The list leaves out further states, from +51 up.", "The Rh ions lie on a symmetry axis and, by a rough count from the net moment, may have their d level partly filled. Uniform strains that split it led to no clearly lower state, but no run started from a Jahn–Teller distortion that alternates from ion to ion. So r²SCAN could have missed a gap that needs such a distortion, or an order of the orbitals or charges.", "It is a half-metal, with its gap in the majority spin.", "The ground state leaves out spin–orbit coupling, which is strong on Rh, and can change or remove the moments, and with them the order and any gap."]}}